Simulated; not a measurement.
{"formula": "Mg2NiGe", "space_group": "P6_3/mmc", "property": "plasma frequency and Fermi velocity", "method": {"name": "r²SCAN", "program": "The DFT code and BoltzTraP2 26.3.1", "known_error": "In our tests on 28 metals, its plasma frequencies missed the measured ones by 13% in the median and were mostly too high, most of all in the magnets Fe and FeSn, at 1.7 and 2.6 times the measured."}, "notes": ["BoltzTraP2 interpolated the bands from 150 irreducible k-points. The sums over the Fermi surface are at 300 K, without spin–orbit coupling. The plasma frequency is Drude's, unscreened. All electrons are taken to have one mean free path λ, which isn't calculated. Correlations that make electrons heavier are left out."], "values": {"plasma_frequency_eV": 4.71, "rms_fermi_velocity_1e5_m_per_s": 6.08, "resistivity_times_mean_free_path_1e-16_ohm_m2": 15.4, "lowest_plasma_frequency_eV": 3.22, "highest_plasma_frequency_eV": 5.3, "resistivity_times_mean_free_path_along_best_axis_1e-16_ohm_m2": 13.3, "resistivity_times_mean_free_path_along_worst_axis_1e-16_ohm_m2": 22.6}, "structure": {"cell": {"a": 4.18, "c": 8.593}, "sites": [["Mg", "4f", "1/3", "2/3", 0.5866], ["Ni", "2c", "1/3", "2/3", 0.25], ["Ge", "2b", 0, 0, 0.25]], "relaxed_in": "r²SCAN", "starting_structure": "a calculated one from the Alexandria database"}, "ground_state": {"method": "r²SCAN", "program": "dft", "energy_above_hull_meV_per_atom": 96, "magnetic_order": "none"}, "notes_on_the_results": {"notes": ["The plasma frequency is 5.30 eV in the ab plane and 3.22 along c, with a root mean square of 4.71. On their own k-mesh, these sums have 0.37 states per eV and atom at the Fermi level.", "The resistivity times λ is 13.3 × 10⁻¹⁶ Ω m² in the ab plane and 22.6 along c, with a harmonic mean of 15.4."]}, "run_times": {"this_property": ["r²SCAN single point with band energies, 2 runs (8 atoms, 500 k-points): 11 s (bands at 64 k-points) and 17 s (bands at 150 k-points) on 4 vCPUs (AMD EPYC).", "r²SCAN single point with band energies (8 atoms, 500 k-points, bands at 320 k-points): 10 s on 16 vCPUs (AMD EPYC).", "BoltzTraP2, band interpolation and Boltzmann transport, 2 runs (8 atoms, 6 bands): 12 s (150 irreducible k-points) and 13 s (64 irreducible k-points) on 4 vCPUs (AMD EPYC).", "Together these used 6.2 vCPU-minutes."]}}